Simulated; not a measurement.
{"fragment": "IrCl(CO)", "formula": "IrCOCl", "covered_by": "I*, 5 in the cell, or 4.9 a nm²", "face": "IrAl(110)", "about": "Part of a network of reactions for the thermal atomic layer deposition of IrAl on itself. The slab was cut from the crystal at rev-vdW-DF2's lattice (a = 3.006 Å), and is 6.5 Å thick, with its lowest 50% of atoms held and Al and Ir outermost. In rev-vdW-DF2 it had the lowest surface energy, by only 1 to 3%, of 8 endings of 5 low-index faces that aren't polar, each in its smallest cell, at chemical potentials midway between those of the film's equilibria with its two neighbouring solids. In rev-vdW-DF2's tests of this slab with Cl, CO and an adatom, a finer k-mesh than the energies' moved an energy of adsorption by up to 0.04 eV (2.2%), a wider cell (where the site was the same) by 0.02 eV (1.0%), and more held layers by 0.08 eV (4.1%), where the percentages are of those energies' mean size.", "method": "Plane-wave PAW DFT in our DFT code. rev-vdW-DF2 made the structures and vibrations, from starts that learned potentials proposed, and r²SCAN+rVV10, optB88-vdW and RPBE are single points on those structures. optB88-vdW is close kin to rev-vdW-DF2, so their agreement shows little. RPBE has no dispersion, so it binds large fragments too weakly, to the slab and to each other. A star marks what is adsorbed. Energies are electronic, with no zero-point energy unless they say so. PET-MAD ran with D3 dispersion. The slab is Al32Ir32, with its lowest 32 atoms held, in a cell of 1.02 nm² by 25 Å, with a dipole correction. Its k-mesh is 2×2 shifted for structures and 3×3 for energies, which are extrapolated from a Gaussian smearing of 0.2 eV. Each energy had a search for lower electronic states. rev-vdW-DF2's also tested for a magnet, and the other methods have spin only where it found one. In a bond or a structure the slab's atoms are marked (s) and the layer's (l), and z is from the slab's highest atom under the layer alone. Atoms count as bonded within 1.22 times the sum of their covalent radii plus 0.1 Å, and hollows of different stacking aren't told apart. Wavenumbers are with the slab held still, so by the reduced mass the stretch of a bond to one of its atoms is too low, by up to about half where that atom is much the lighter. The layer is held still too, so the stretch of a heavy atom's bond to one of its light atoms can be several times too low. The layer's copies are spectators, and whatever the equation names is added to them. Every structure has that same count, which stay whole on the slab but are arranged anew, and its energy is taken against the layer alone, as its own search arranged it, which needn't be the lowest way. What is added can squeeze the spectators into the rest of a small cell, which can cost more than on a wide face at this coverage. Only a metal atom that is added, bare or in a complex, may bond to spectators, and not if one of its ligands is their like. Any other bond to one counts as another species, and so as another step. Whether such a layer would form, or last at a process's temperature, isn't tested here.", "the_layer_alone_in_rev-vdW-DF2": {"copies_by_their_bonds": {"I to 1 Al and 2 Ir": 3, "I to 1 Al and 1 Ir": 2}}, "known_errors": ["Against 9 binding energies of H, O and small molecules on Ru, Rh and Ir, derived from measurements, the mean absolute error was 0.33 eV (29% of the mean size) in rev-vdW-DF2, 0.49 (43%) in r²SCAN+rVV10, 0.33 (29%) in optB88-vdW and 0.29 (25%) in RPBE. In rev-vdW-DF2, all of them were too strong. RPBE's error is mostly that of NH₃ and two alkanes, which it binds too weakly or not at all. In rev-vdW-DF2, 7 differences between them of over 0.2 eV (0.61 on average) were 25% off, and 100% had the right sign. So rev-vdW-DF2 missed our pass mark (0.2 eV and 25%, with differences under 50% off and 85% right in sign). Trends between faces are barely tested. No measured case had a halogen, a precursor or a large ligand, or was on Mo or a compound.", "In all 26 whole reactions that were checked against tabulated enthalpies (of metal halides, carbonyls and RuO₄), all four methods put the way from the gaseous precursor to the film too far uphill, by a mean 1.6 to 1.9 eV a molecule (47% to 57% of the mean size). Their spread doesn't show this error, and how it's shared among the steps is unknown.", "That check is of clean faces. Among spectators only two values were checked, water's binding among O on Ru and CO's barrier to burning among O on Rh (with 0.44 of a layer, against the measured 0.5), and the mean absolute error was 0.18 eV (20% of the mean size) in rev-vdW-DF2, 0.33 (37%) in r²SCAN+rVV10, 0.18 (21%) in optB88-vdW and 0.27 (30%) in RPBE. These are too few for a pass.", "A lower arrangement may exist. A fragment that is no step's reactant has seldom had such a start.", "Of 161 random states and tops on covered faces, a search twice as long from another seed found one lower by over 0.1 eV for 29 (18%), by 1.12 eV at most, and only a higher one for 25. It found one for 1 of the 2 that had none.", "In 14 random cases with no spin in the narrower cells, VASP's r²SCAN+rVV10 gave the saddles' heights over their two ends within 0.008 eV of this program's on average (1.0% of their mean size), and 0.04 eV at worst."], "search": "The learned potential PET-MAD relaxed 72 starts, and then 32 changes to the lowest. Some were set aside, as it broke up (5 starts); a spectator rose out of contact with the slab (3 starts). Another learned potential relaxed the lowest again. DFT relaxed 5 of the proposed structures.", "reaction": "Ir(solid) + CH4(g) + H2O(g) + HCl(g) → IrCl(CO)* + 3.5 H2(g)", "its_energy_eV": {"covered": {"rev-vdW-DF2": 1.15, "r²SCAN+rVV10": 1.31, "optB88-vdW": 0.93, "RPBE": 2.03, "range": "1.10 eV, 81% of their mean size (0.38 eV without RPBE)", "signs": "agree"}, "clean": {"rev-vdW-DF2": 0.71, "r²SCAN+rVV10": 0.79, "optB88-vdW": 0.5, "RPBE": 1.27}}, "rise_from_the_clean_face_eV": {"rev-vdW-DF2": 0.44, "r²SCAN+rVV10": 0.52, "optB88-vdW": 0.43, "RPBE": 0.77, "range": "0.34 eV, 63% of their mean size (0.09 eV without RPBE)", "signs": "agree"}, "in_rev-vdW-DF2": {"bonded": "Ir to 2 Al and 2 Ir; C to 1 Ir; Ir to a spectator's I", "bonded_on_the_clean_face": "Ir to 2 Al and 2 Ir; Cl to 1 Ir", "bonds_to_the_slab_Å": {"Ir1–Al(s)": [2.4, 2.53], "Ir1–Ir(s)": [2.83, 2.9], "C2–Ir(s)": [2.06]}, "own_bonds_Å": {"Ir1–C2": 2.01, "C2–O3": 1.18, "Ir1–Cl4": 2.34}, "bader_charge_e": -1.26, "bader_charges_e": {"Ir1": -0.53, "C2": 0.81, "O3": -1.1, "Cl4": -0.45}, "work_function_eV": {"the_layer_alone": 4.8, "with_it": 5.5}, "wavenumbers_cm-1": "30 84 97 117 140 157 272 309 414 471 501 1792", "to_the_nearest_spectators_Å": ["Ir1–I(l) 2.69", "O3–I(l) 3.41", "O3–I(l) 3.68"], "structure_Å": "Ir1 0.00 0.00 1.77; C2 1.51 -1.32 1.89; O3 2.10 -1.88 2.74; Cl4 0.66 0.45 3.97; Al(s) 0.83 1.25 -0.11; Al(s) -1.11 -1.47 0.03; Ir(s) 1.57 -1.34 -0.17; Ir(s) -1.83 1.08 -0.21; I(l) -2.09 1.56 2.45; I(l) 3.73 -4.80 2.08; I(l) 5.70 -1.24 2.29"}, "run_times": ["a search for a fragment's layers with the learned potential PET-MAD (74 atoms): 1,020 s on 16 vCPUs (AMD EPYC).", "anneals by molecular dynamics, and relaxations with a learned potential, and not DFT (69 atoms): 111 s on one shared H100.", "relaxations with a learned potential, and not DFT, 2 runs (69 to 73 atoms): 1 to 2 s each on one shared H100.", "rev-vdW-DF2 relaxation of a slab in our DFT code, 10 runs (69 to 73 atoms): 52 to 262 s each on 16 vCPUs (AMD EPYC, Intel Xeon).", "rev-vdW-DF2 single point on a slab in our DFT code, with a search for lower electronic states, 4 runs (69 to 73 atoms): 26 to 373 s each on 16 vCPUs (AMD EPYC, Intel Xeon).", "a search for a fragment's poses with the learned potential PET-MAD (68 atoms): 283 s on 16 vCPUs (Intel Xeon).", "a search for a fragment's poses among spectators with the learned potential PET-MAD (73 atoms): 255 s on 16 vCPUs (Intel Xeon).", "r²SCAN+rVV10 single point on a slab in our DFT code, with a search for lower electronic states, 2 runs (69 to 73 atoms): 95 to 151 s each on 16 vCPUs (AMD EPYC).", "optB88-vdW single point on a slab in our DFT code, with a search for lower electronic states, 2 runs (69 to 73 atoms): 55 to 63 s each on 16 vCPUs (AMD EPYC).", "RPBE single point on a slab in our DFT code, with a search for lower electronic states, 2 runs (69 to 73 atoms): 26 to 54 s each on 16 vCPUs (AMD EPYC, Intel Xeon).", "rev-vdW-DF2 force constants of an adsorbate by finite differences in our DFT code (73 atoms): 250 s on 16 vCPUs (AMD EPYC)."]}